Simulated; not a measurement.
{"formula": "Cs2NaFeCl6", "space_group": "Fm-3m", "property": "a calculation that gave no result", "of": "the optical frequencies, with the atoms that move in each", "method": {"name": "lattice dynamics at Γ, starting from the crystal as relaxed in revTPSS", "program": "VASP 6.6.1", "in_general": "The harmonic frequencies at the zone centre of the primitive cell are calculated in the ground state's own method and magnetic order, for a metal or an insulator. They leave out the longitudinal shift, anharmonicity and the rest of the zone, so they can't show that a crystal is stable. Against 15 or more crystals' measurements, r²SCAN's and HSE06's highest frequency was typically 2 or 3% off, more if soft. Our DFT code gives the force constants, or VASP the forces on displaced atoms, from which our own scripts take them. The scripts impose the crystal's symmetry and the acoustic sum rule, and find the modes."}, "notes": ["Its times may leave out other runs that it had begun."], "structure": {"cell": {"a": 10.423}, "sites": [["Cs", "8c", 0.25, 0.25, 0.25], ["Na", "4a", 0, 0, 0], ["Fe", "4b", 0.5, 0.5, 0.5], ["Cl", "24e", 0.2692, 0, 0]], "relaxed_in": "revTPSS", "starting_structure": "a measured one from the Crystallography Open Database"}, "notes_on_the_results": {"notes": ["The electrons settled in another magnetic state."]}, "run_times": {"this_calculation": ["VASP, revTPSS forces in one displaced cell for Γ phonons, 8 runs (20 atoms, 36 k-points, spin-polarised): 10 min to 2.8 h each on 16 vCPUs, summing to 7.9 h."]}}